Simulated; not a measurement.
{"formula": "Ca2NiPtSn4", "space_group": "Amm2", "property": "electric field gradients and quadrupole couplings", "method": {"name": "r²SCAN", "program": "our DFT code", "known_error": "These runs use's own PAW data, which differ from the ground state's."}, "notes": ["The gradients are for atoms at rest. Vzz is the tensor's principal value of largest size. A coupling is the size of eQVzz/h, for the isotope's tabulated quadrupole moment Q (Stone, IAEA, INDC(NDS)-0833, 2021). A site's number counts its element's sites in the structure's order.", "Spin–orbit coupling is left out, which can move the gradients at and beside Pt and Sn. In our tests it moved some heavy elements' by next to nothing, and Bi's in Bi₂Se₃ by over half.", "We haven't compared a gradient at Pt with measurement, so the known error doesn't cover it."], "structure": {"cell": {"a": 7.455, "b": 4.301, "c": 11.209}, "sites": [["Ca", "2a", 0, 0, 0], ["Ca", "2b", 0.5, 0, 0.1295], ["Ni", "2a", 0, 0, 0.27], ["Pt", "2b", 0.5, 0, 0.8566], ["Sn", "4c", 0.1977, 0, 0.7074], ["Sn", "4c", 0.287, 0, 0.414]], "relaxed_in": "r²SCAN", "starting_structure": "a calculated one from the Open Quantum Materials Database"}, "values": {"sites": {"Ca1": {"Vzz_1e21_V_per_m2": 1.58, "asymmetry": 0.79, "isotope": "43Ca", "quadrupole_coupling_size_MHz": 1.56, "highest_NQR_line_MHz": 0.311}, "Ca2": {"Vzz_1e21_V_per_m2": -2.22, "asymmetry": 0.62, "isotope": "43Ca", "quadrupole_coupling_size_MHz": 2.19, "highest_NQR_line_MHz": 0.45}, "Ni": {"Vzz_1e21_V_per_m2": 1.99, "asymmetry": 0.35, "isotope": "61Ni", "quadrupole_coupling_size_MHz": 7.81, "highest_NQR_line_MHz": 3.98}, "Pt": {"Vzz_1e21_V_per_m2": -8.42, "asymmetry": 0.56, "Vzz_axis": "along b"}, "Sn1": {"Vzz_1e21_V_per_m2": 13.1, "asymmetry": 0.73}, "Sn2": {"Vzz_1e21_V_per_m2": 14.3, "asymmetry": 0.15}}}, "ground_state": {"method": "r²SCAN", "program": "our DFT code", "energy_above_hull_meV_per_atom": 19, "magnetic_order": "none"}, "notes_on_the_results": {"notes": ["By Löwdin's projections in our DFT code, Pt's d orbitals hold 9.08 electrons, and dxy + dx²−y² − (dxz + dyz)/2 − dz² is +0.01, with z along the axis of Vzz. These counts move charge from anions to cations, so they compare only between sites with like neighbours, and to about 0.03 electron. A positive imbalance makes Vzz more positive, but uneven p orbitals, which aren't counted, often outweigh it.", "The gradient at Pt is what is left of large parts that cancel.", "The gradient at Ni is less sure than the known error says. In our repeats of gradients over 0.3 × 10²¹ V/m² that passed our other checks, our DFT code's and VASP's sizes differed by over a quarter at 17 of 48 sites of Ni, against 4% of the sites of most other elements.", "At Ca1, Ca2, Ni, Sn1 and Sn2, a coarser mesh of k-points may change the gradient by up to a quarter, or by 0.04 × 10²¹ V/m² where it is small."]}, "run_times": {"this_property": ["Our DFT code, r²SCAN single point with electric field gradients (8 atoms, 2,240 k-points): 3.0 min on 4 vCPUs (Intel Xeon).", "Our DFT code, r²SCAN single point with electric field gradients on a coarser k-mesh as a check (8 atoms, 960 k-points): 2.3 min on 4 vCPUs (Intel Xeon).", "Our DFT code, r²SCAN single point (8 atoms, 540 k-points): 59 s on 4 vCPUs (AMD EPYC).", "Together these used 25 vCPU-minutes."]}}